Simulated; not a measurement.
{"formula": "Ca2CuO3", "space_group": "Immm", "property": "relaxed structure and ground state", "method": {"name": "r²SCAN0", "program": "dft", "in_general": "The crystal is relaxed with density functional theory in a plane-wave PAW code, using r²SCAN0, a hybrid of r²SCAN with a quarter of exact exchange, with spin. DFT starts from a learned potential's guess (PET-MAD or PET-OMat) where that lies near the starting structure, and from the starting structure too where the guess goes far. A few collinear magnetic orders are tried wherever a moment survives, and the relaxation keeps the starting symmetry unless such an order lowers it. All this is at 0 K, for perfectly ordered crystals, without zero-point energy, spin–orbit coupling, a Hubbard U or long-range dispersion forces. Here r²SCAN relaxes each crystal first and searches its magnetic orders. r²SCAN0 then relaxes it again on a coarser k-mesh, and its energy is corrected to the usual mesh by the change that r²SCAN shows between the two. In HSE06, where we tested it, that leaves an error of about 2 meV per atom in an insulator, and up to 20 in a metal. Where both functionals give a crystal no moments and a gap of over 0.15 eV, and r²SCAN shows that the coarser mesh displaces its structure, that is corrected in the same way."}, "values": {"volume_Å3_per_atom": 12.29, "density_g_per_cm3": 4.32, "formation_energy_eV_per_atom": -2.45, "band_gap_eV": 4.44, "least_direct_gap_eV": 5.12, "magnetic_order": "antiferromagnetic", "net_spin_moment_μB_per_formula_unit": 0.0, "largest_atomic_spin_moment_μB": 0.7}, "structure": {"cell": {"a": 3.232, "b": 3.747, "c": 12.177}, "sites": [["Ca", "4i", 0, 0, 0.3492], ["Cu", "2a", 0, 0, 0], ["O", "2d", 0.5, 0, 0.5], ["O", "4i", 0, 0, 0.1601]], "relaxed_in": "r²SCAN0", "starting_structure": "a measured one from the Crystallography Open Database", "before_relaxation": {"space_group": "Immm", "cell": {"a": 3.259, "b": 3.779, "c": 12.239}, "sites": [["Ca", "4i", 0, 0, 0.35], ["Cu", "2a", 0, 0, 0], ["O", "2d", 0.5, 0, 0.5], ["O", "4i", 0, 0, 0.16]]}}, "measured": ["Measured at an unlisted temperature: a = 3.259 Å, b = 3.779 Å and c = 12.239 Å (Teske and Müller-Buschbaum, Zeitschrift für anorganische und allgemeine Chemie, 1971; COD 2002257). The relaxed volume is 2.2% smaller. In the measured cell, the relaxed fractional coordinates put every atom within 0.01 Å of its measured place."], "notes_on_the_results": {"notes": ["Relaxed Ca₂CuO₃: space group Immm, 6 atoms in the primitive cell, 12.29 Å³ per atom, 4.32 g/cm³", "Neighbours: Ca has 7 O (1 at 2.30, 2 at 2.45 and 4 at 2.48 Å). Cu has 4 O (2 at 1.87 and 2 at 1.95 Å) [CuO₄ square]. O1 has 2 Cu at 1.87 Å (180° apart) and 4 Ca at 2.45 Å. O2 has 1 Cu at 1.95 Å and 5 Ca (1 at 2.30 and 4 at 2.48 Å). The shortest Ca–Cu distance is 3.08 Å, Ca–Ca 3.23 Å and Cu–Cu 3.23 Å.", "Formation energy: −2.450 eV per atom, from fcc Ca (space group Fm-3m), fcc Cu (space group Fm-3m) and O₂ molecules.", "Magnetism: antiferromagnetic, with no net moment. Spins are opposed in all of the Cu–Cu pairs at 3.23 Å and in all at 3.75 Å. The spins form alternating (110) layers, 2.4 Å apart. The pairs that O bridges at over 140° are Cu–O–Cu at 3.75 Å (180°), all opposed. The moments within atomic spheres, whose radii are about 0.4 of each atom's shortest bond and so grow with it, are Cu ±0.70, O2 ±0.08 μB. This order is the lowest that a search in r²SCAN found from seven collinear starts. r²SCAN0 didn't give both parallel and opposed spins in states that can be compared, so no energy between orders is given. In r²SCAN itself, the best order with opposed spins lies 84 meV per Cu below parallel spins. The parallel state has little or no gap there.", "r²SCAN had relaxed the crystal to 12.40 Å³ per atom.", "Band gap (r²SCAN0): 4.44 eV, indirect. The least direct gap is 5.12 eV. That is in the zone of the magnetic cell, which is twice as large as the crystal's primitive cell and folds its bands. On this structure r²SCAN's gap is 1.16 eV, and its least direct gap is 1.37 eV."]}, "run_times": {"this_calculation": ["r²SCAN single point, 14 runs: from 4 s (6 atoms, 243 k-points, light settings) to 59 s (12 atoms, 288 k-points, spin-polarised) on 4 vCPUs, summing to 3.2 min.", "r²SCAN single point, 2 runs (12 atoms, 288 k-points, spin-polarised): 7 to 12 s each on 16 vCPUs.", "r²SCAN relaxation, 3 runs: from 12 s (12 atoms, 60 k-points, spin-polarised, 6 steps) to 17 s (6 atoms, 480 k-points, 3 steps) on 4 vCPUs, summing to 45 s.", "r²SCAN0 single point, 3 runs (12 atoms, 36 k-points, spin-polarised): 13 to 20 s each on 16 vCPUs (AMD EPYC), summing to 51 s.", "PBEsol+U single point, 4 runs (12 atoms, 20 k-points, spin-polarised): 3 to 5 s each on 4 vCPUs (AMD EPYC), summing to 16 s.", "PBEsol+U search for the lowest filling of the orbitals, 2 runs (12 atoms, 20 k-points, spin-polarised, light settings): 3 to 6 s each on 4 vCPUs (AMD EPYC).", "r²SCAN0 single point, 2 runs: 7 s (6 atoms, 72 k-points) and 54 s (12 atoms, 36 k-points, spin-polarised) on 16 vCPUs (AMD EPYC).", "r²SCAN0 single point, with its SCF unconverged, 2 runs (12 atoms, 36 k-points, spin-polarised): 28 to 52 s each on 16 vCPUs (AMD EPYC).", "r²SCAN0 relaxation (12 atoms, 36 k-points, spin-polarised, 5 steps): 81 s on 16 vCPUs (Intel Xeon).", "r²SCAN single point with band energies, 2 runs (12 atoms, 288 k-points, spin-polarised): 11 s (bands at 54 k-points) and 32 s (bands at 151 k-points) on 16 vCPUs (AMD EPYC).", "r²SCAN0 single point with band energies (12 atoms, 60 k-points, bands at 4 k-points, spin-polarised): 28 s on 16 vCPUs (AMD EPYC).", "Together these used 1.9 vCPU-hours."]}}